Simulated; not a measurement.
{"formula": "K3AgCd2F9", "space_group": "P-3m1", "property": "magnetocrystalline anisotropy and orbital moments", "method": {"name": "r²SCAN with spin–orbit coupling, by second variation with a local stand-in for r²SCAN's exchange–correlation kernel in the spins' response", "program": "dft", "known_error": "On 20 ferromagnetic metals in our tests, given their measured structures and orders, it had the measured easy direction for 15 and the anisotropy constant within a factor of two for 10, but another order can reverse its sign."}, "notes": ["These values belong to the calculated collinear order, which may well not be the real one, and another order would have others.", "The finest k-mesh has 1,152 points, with 141 empty bands and a smearing of 0.1 eV.", "An element's sites are numbered as they come in the structure.", "The remaining notes are on the crystal's structure and ground state.", "Without a U, r²SCAN can turn an insulating oxide or halide with moments into a metal.", "r²SCAN can give a metal moments that are too large, or that the real one lacks, and can choose the wrong order."], "caution": "The crystal's structure or ground state is in some doubt; see the notes after the results.", "structure": {"cell": {"a": 6.175, "c": 7.588}, "sites": [["K", "1a", 0, 0, 0], ["K", "2d", "1/3", "2/3", 0.3474], ["Ag", "1b", 0, 0, 0.5], ["Cd", "2d", "1/3", "2/3", 0.8342], ["F", "3e", 0.5, 0, 0], ["F", "6i", 0.1685, 0.8315, 0.6641]], "relaxed_in": "r²SCAN", "starting_structure": "a calculated one from the Alexandria database"}, "values": {"anisotropy_constant_MJ_per_m3": null}, "ground_state": {"method": "r²SCAN", "program": "dft", "energy_above_hull_meV_per_atom": 47, "magnetic_order": "ferromagnetic", "kind_of_order_is_decided_in_this_method": false}, "notes_on_the_results": {"notes": ["None of the figures below is given as a value, since it is an oxide or a halide that comes out as a metal, which is often false and then spoils the anisotropy.", "Spin–orbit coupling is added to the collinear state by second variation. In r²SCAN the spin moments within atomic spheres are Ag 0.54, F2 0.07 μB.", "The easy axis comes out as c. Spins at right angles to it, along a, cost 0.0038 meV per magnetic atom more, so K = 0.0024 MJ/m³, to within about 0.0011 from the k-points and their smearing.", "Orbital moments within atomic spheres, in second variation, with the spins along c and then along a, and positive where parallel to the atom's spin: Ag 0.111 and 0.109; Cd 0.002 and 0.003; F2 −0.002 and −0.002 μB.", "The remaining notes are on the crystal's structure and ground state.", "The magnetic order is undecided, since the lowest states are too close to rank with confidence.", "The Ag ions lie on a symmetry axis and, by a rough count from the net moment, may have their d level partly filled. Uniform strains that split it led to no clearly lower state, but no run started from a Jahn–Teller distortion that alternates from ion to ion. So r²SCAN could have missed a gap that needs such a distortion, or an order of the orbitals or charges.", "The ground state's Fermi level lies about 0.2 eV below a gap of about 2.6 eV, with 1 hole between them for every 15 atoms."]}, "run_times": {"this_property": ["r²SCAN single point with force-theorem magnetic anisotropy, 2 runs (15 atoms, 144 k-points, spin-polarised): 44 s and 1.8 min (1,152-point k-mesh for the non-self-consistent bands) on 16 vCPUs (Intel Xeon).", "pymatgen, Ewald sums of magnetic dipoles: 1 s on 4 vCPUs (AMD EPYC).", "Together these used 40 vCPU-minutes."]}}